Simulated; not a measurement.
{"formula": "HfMnAl", "space_group": "Imma", "property": "magnetic moments under pressure", "method": {"name": "r²SCAN, from cells of slightly less and more volume with the shape and atoms relaxed, at 0 K", "program": "dft", "known_error": "In our tests of r²SCAN on three strongly magnetic metals, the net moment's fall with pressure was within 12% of the measured one in two of them, but three times too small in YFe₂, and in 29 crystals whose d ln m/d ln V was 1 or more, another meta-GGA found no magnetic order in half, and typically differed by a factor of two in the rest."}, "notes": ["r²SCAN can give V, Cr or Mn moments that are too large, or that the real metal lacks, and may then make it far too soft. In one test, on ten metals in which a third or more of the atoms were of those elements and had at least 1 μB, three bulk moduli were 24 to 43% below the measured ones, and the rest within 18%.", "The values leave out spin–orbit coupling.", "The remaining notes are on the crystal's structure and ground state.", "r²SCAN can give a metal moments that are too large, or that the real one lacks, and can choose the wrong order.", "r²SCAN's large moments on Mn made several metals' volumes over 5% too large in our tests."], "caution": "The crystal's structure or ground state is in some doubt; see the notes after the results.", "structure": {"cell": {"a": 5.163, "b": 5.265, "c": 7.364}, "sites": [["Hf", "4e", 0, 0.25, 0.6207], ["Mn", "4c", 0.25, 0.25, 0.25], ["Al", "4a", 0, 0, 0]], "relaxed_in": "r²SCAN", "starting_structure": "a calculated one from the Alexandria database"}, "values": {"log_moment_slope_with_log_volume": 1.16, "hydrostatic_bulk_modulus_GPa": 108}, "ground_state": {"method": "r²SCAN", "program": "dft", "energy_above_hull_meV_per_atom": 1, "magnetic_order": "antiferromagnetic"}, "notes_on_the_results": {"notes": ["With 2% less and more volume (steps of 0.02 in ln V), and the shape and atoms relaxed, in the same magnetic order, the pressure changes by +2.24 and −2.09 GPa, which is a bulk modulus of 108 GPa. Each 1% of volume changes a by 0.33%, b by 0.32% and c by 0.35%.", "The integral of the spin density's size, which is 1.30 μB per atom, changes by −2.40% when squeezed and by +2.23% when stretched, so d ln m/d ln V is 1.16.", "The remaining notes are on the crystal's structure and ground state.", "In its magnetic order, a distortion strains the crystal by up to 0.5% and shifts atoms by up to 0.02 Å, which is averaged out in the structure that is given."]}, "run_times": {"this_property": ["r²SCAN relaxation in a fixed cell, 7 runs (12 atoms, 500 k-points, spin-polarised): from 18 s (1 step) to 1.9 min (3 steps) on 16 vCPUs, summing to 8.5 min."]}}